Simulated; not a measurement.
{"formula": "Bi12SiO20", "space_group": "I23", "property": "infrared spectrum", "method": {"name": "r²SCAN, from the harmonic vibrations at Γ and the Born charges", "program": "dft", "known_error": "In our tests of r²SCAN on 200 measured infrared and Raman lines of 41 crystals, half of the frequencies were within 1.6% and nine in ten within 7%, soft ones worst, but no intensity was compared with a measurement."}, "notes": ["By symmetry, the optical modes are 8A + 8E, seen in Raman spectra alone; and 24T, seen in both Raman and infrared spectra.", "The values leave out spin–orbit coupling.", "The remaining notes are on the crystal's structure and ground state.", "With spin–orbit coupling a gap in r²SCAN is usually too narrow, so it needn't be nearer the real one than the gap without."], "caution": "Some of these results are doubtful; see the notes after them.", "structure": {"cell": {"a": 10.147}, "sites": [["Bi", "24f", 0.0162, 0.1759, 0.3178], ["Si", "2a", 0, 0, 0], ["O", "8c", 0.1972, 0.1972, 0.1972], ["O", "8c", 0.4061, 0.4061, 0.4061], ["O", "24f", 0.0136, 0.3667, 0.7503]], "relaxed_in": "r²SCAN", "starting_structure": "a measured one from the Crystallography Open Database"}, "values": {"infrared_active_lines": 24, "strongest_line_cm-1": 316, "its_intensity_km_per_mol": 7453, "total_intensity_km_per_mol": 34233, "highest_polar_longitudinal_frequency_cm-1": 848, "lines": [{"frequency_cm-1": 42, "symmetry": "T", "relative_intensity": 5, "raman_active": true, "kinetic_energy": "Bi 92%"}, {"frequency_cm-1": 97, "symmetry": "T", "relative_intensity": 28, "raman_active": true, "kinetic_energy": "Bi 81%, O 17%"}, {"frequency_cm-1": 103, "symmetry": "T", "relative_intensity": 17, "raman_active": true, "kinetic_energy": "Bi 68%, O 28%"}, {"frequency_cm-1": 129, "symmetry": "T", "relative_intensity": 35, "raman_active": true, "kinetic_energy": "O 49%, Bi 42%"}, {"frequency_cm-1": 234, "symmetry": "T", "relative_intensity": 42, "raman_active": true, "kinetic_energy": "O 95%"}, {"frequency_cm-1": 316, "symmetry": "T", "relative_intensity": 100, "raman_active": true, "kinetic_energy": "O 87%", "motion": "stretches Bi–O"}, {"frequency_cm-1": 460, "symmetry": "T", "relative_intensity": 94, "raman_active": true, "kinetic_energy": "O 93%", "motion": "stretches Bi–O"}, {"frequency_cm-1": 528, "symmetry": "T", "relative_intensity": 39, "raman_active": true, "kinetic_energy": "O 97%", "motion": "stretches Bi–O"}, {"frequency_cm-1": 575, "symmetry": "T", "relative_intensity": 11, "raman_active": true, "kinetic_energy": "O 96%", "motion": "stretches Bi–O"}, {"frequency_cm-1": 835, "symmetry": "T", "relative_intensity": 37, "raman_active": true, "kinetic_energy": "O 54%, Si 46%", "motion": "stretches Si–O antisymmetrically"}], "all_absorbing_lines_cm-1": [42, 48, 56, 87, 97, 103, 113, 129, 131, 166, 190, 207, 234, 285, 316, 357, 368, 460, 467, 494, 528, 575, 611, 835], "their_relative_intensities": [5, 4, 1, 0, 28, 17, 3, 35, 10, 6, 1, 7, 42, 2, 100, 7, 0, 94, 3, 2, 39, 11, 6, 37]}, "measured": ["The measured highest infrared-active phonon that isn't an LO mode is 822 cm⁻¹, at 90 K, by infrared spectroscopy (quoted by Arenas et al., Physical Review B, 2015).", "A measured frequency includes anharmonicity, which a harmonic one leaves out, and a mode that the measurement doesn't see can lie higher."], "ground_state": {"method": "r²SCAN", "program": "dft", "energy_above_hull_meV_per_atom": 0, "magnetic_order": "none"}, "notes_on_the_results": {"notes": ["The second strongest line, at 460 cm⁻¹, is 94% as strong as the strongest, so a small error could make them change places.", "The Born charges, as means over directions and each element's atoms, are 4.25 for Bi, 3.22 for Si and −2.71 for O. A flat surface's strongest phonon polariton, at which the permittivity is −1, lies at 587 cm⁻¹.", "The lines are at their harmonic, transverse frequencies. Stability away from Γ wasn't calculated. Only some are described one by one, mostly the strongest. Intensities are areas, averaged over directions and for a mole of the formula as it's written. A relative one has the largest as 100. Only the main shares of the kinetic energy are given. A line with no motion named may still stretch bonds.", "The remaining notes are on the crystal's structure and ground state.", "The ground state's band edges weren't searched for again with spin–orbit coupling, so its gap with that may be too wide.", "Without spin–orbit coupling, a wide gap in r²SCAN of an oxide of Bi is typically within about 10% of the measured edge of absorption."]}, "run_times": {"this_property": ["r²SCAN DFPT Γ-point phonons, permittivity and Born charges with their ground state (33 atoms, 3×3×3 k-mesh, 4×4×4 k-mesh for the field's response in a reduced basis): 28 min on 16 vCPUs (AMD EPYC)."]}}